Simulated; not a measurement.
{"formula": "Ba2MgGa4Ge3", "space_group": "P-4m2", "property": "electric field gradients and quadrupole couplings", "method": {"name": "r²SCAN", "program": "dft", "known_error": "In our tests on 74 crystals, 83 quadrupole couplings of various elements lay typically 10% from the measured ones, and within 25% four times in five, though small ones can be far off."}, "notes": ["The gradients are for atoms at rest. Vzz is the tensor's principal value of largest size. A coupling is the size of eQVzz/h, for the isotope's tabulated quadrupole moment Q (Stone, IAEA, INDC(NDS)-0833, 2021). A site's number counts its element's sites in the structure's order."], "caution": "Some of these results are doubtful; see the notes after them.", "values": {"sites": {"Ba": {"Vzz_1e21_V_per_m2": 2.64, "asymmetry": 0.59, "isotope": "137Ba", "quadrupole_coupling_size_MHz": 15.0, "highest_NQR_line_MHz": 7.94}, "Mg": {"Vzz_1e21_V_per_m2": -1.22, "asymmetry": 0.0, "isotope": "25Mg", "quadrupole_coupling_size_MHz": 5.87, "highest_NQR_line_MHz": 1.76}, "Ga1": {"Vzz_1e21_V_per_m2": -3.3, "asymmetry": 0.0, "Vzz_axis": "along c", "isotope": "69Ga", "quadrupole_coupling_size_MHz": 13.7, "highest_NQR_line_MHz": 6.83}, "Ga2": {"Vzz_1e21_V_per_m2": -3.22, "asymmetry": 0.0, "Vzz_axis": "along c", "isotope": "69Ga", "quadrupole_coupling_size_MHz": 13.3, "highest_NQR_line_MHz": 6.66}, "Ga3": {"Vzz_1e21_V_per_m2": -8.52, "asymmetry": 0.48, "Vzz_axis": "at right angles to c", "isotope": "69Ga", "quadrupole_coupling_size_MHz": 35.2, "highest_NQR_line_MHz": 18.3}, "Ge1": {"Vzz_1e21_V_per_m2": -10.6, "asymmetry": 0.0, "isotope": "73Ge", "quadrupole_coupling_size_MHz": 50.2, "highest_NQR_line_MHz": 8.36}, "Ge2": {"Vzz_1e21_V_per_m2": -0.87, "asymmetry": 0.81, "isotope": "73Ge", "quadrupole_coupling_size_MHz": 4.14, "highest_NQR_line_MHz": 0.651}}}, "structure": {"cell": {"a": 4.733, "c": 10.492}, "sites": [["Ba", "2g", 0, 0.5, 0.2548], ["Mg", "1a", 0, 0, 0], ["Ga", "1c", 0.5, 0.5, 0.5], ["Ga", "1d", 0, 0, 0.5], ["Ga", "2g", 0, 0.5, 0.8672], ["Ge", "1b", 0.5, 0.5, 0], ["Ge", "2g", 0, 0.5, 0.6189]], "relaxed_in": "r²SCAN", "starting_structure": "a calculated one from the Alexandria database"}, "ground_state": {"method": "r²SCAN", "program": "dft", "energy_above_hull_meV_per_atom": 122, "magnetic_order": "none"}, "notes_on_the_results": {"notes": ["By Löwdin's projections, Ga1's p orbital along the axis of Vzz holds 0.70 electrons, and the two across it 0.59 each on average; Ga2's p orbital along the axis of Vzz holds 0.68 electrons, and the two across it 0.59 each on average; Ga3's p orbital along the axis of Vzz holds 1.06 electrons, and the two across it 0.69 each on average. These counts move charge from anions to cations, so they compare only between sites with like neighbours, and to about 0.03 electron. In our tests such counts followed large changes of a gradient, but not always those of about 10%.", "At Ba, Mg, Ge1 and Ge2, a coarser mesh of k-points may change the gradient by up to a quarter, or by 0.04 × 10²¹ V/m² where it is small.", "Where the asymmetry is near 1, Vzz's sign and axis say little."]}, "run_times": {"this_property": ["r²SCAN single point with electric field gradients (10 atoms, 1,690 k-points): 62 s on 16 vCPUs (Intel Xeon).", "r²SCAN single point with electric field gradients (10 atoms, 768 k-points): 2.1 min on 4 vCPUs (Intel Xeon).", "r²SCAN single point (10 atoms, 384 k-points): 30 s on 4 vCPUs (AMD EPYC).", "Together these used 27 vCPU-minutes."]}}